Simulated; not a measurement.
{"formula": "Ge4Te3Se", "space_group": "R3m", "property": "point defect", "of": {"defect": "Tb on Ge's site", "site": ["Ge", "9b", 0.1575, 0.8425, 0.3335]}, "method": {"name": "HSE06 supercell at one k-point, with the atoms held where r²SCAN+rVV10 left them after a search in PBEsol, and corrected for its size, with the 4f electrons of Tb held in the core, as many as Tb³⁺ has", "program": "VASP 6.6.1, with our DFT code for the band gap and the permittivities, and pydefect 0.10.1 for the correction", "known_error": "This sort of defect wasn't checked systematically, but donors' levels deeper than 0.1 eV were 0.3 eV from measured ones on average, and anion vacancies' 0.5 eV; any level at which the 4f shell of Tb gains or loses an electron is missing, and so is any charge that needs one."}, "notes": ["Charges from +1 to −1 were calculated, in a supercell of 48 atoms whose images lie 10.2 Å apart. There, at one mean-value k-point, away from Γ, VASP relaxed ten defect structures with PBEsol, and then, with r²SCAN+rVV10, the best at each charge that the defect held. A relaxation stops, often at its first step in the second functional, once it is predicted to gain under 4 meV more in the first or 8 meV in the second, and that gain is counted. One that runs out of steps may have up to 50 meV left. The size correction (after Kumagai and Oba) uses a static permittivity of 38 to 106 by axis, from our DFT code's perturbation theory with r²SCAN. That functional gives this crystal a direct gap of only 0.35 eV, so the permittivity is a rough one, from a coarse k-mesh that avoids the points of high symmetry. Of two sites it is on the one that is lowest at a charge of +1, by 0.33 eV in PBEsol. Its other charges were started only there, and on another site its levels may differ.", "The 4f electrons of Tb are held in the core, so any band edge, level or trapping that they would bring is left out.", "A DX centre isn't ruled out, since the search has missed that deep state of charge −1 in other such donors. Only the nearest neighbours are listed, so longer bonds may be left out.", "A shallow level's depth isn't the hybrid's own, since the model takes its mass and permittivity from the study in r²SCAN.", "The remaining notes are on the crystal's structure and ground state.", "The ground state's two gaps alone don't show whether spin–orbit coupling has inverted the bands."], "caution": "Some of these results are doubtful; see the notes after them.", "structure": {"cell": {"a": 8.236, "c": 10.785}, "sites": [["Ge", "3a", 0, 0, 0], ["Ge", "9b", 0.1575, 0.8425, 0.3335], ["Te", "9b", 0.1664, 0.8336, 0.802], ["Se", "3a", 0, 0, 0.4559]], "relaxed_in": "r²SCAN+rVV10", "starting_structure": "an ordered model of a disordered alloy, made by putting other elements into a structure from the Materials Project or the Crystallography Open Database and relaxing it with the learned potential PET-OMat"}, "values": {"host_band_gap_eV": 0.48, "stable_charges": [1, 0], "transition_levels": [{"charges": "+1/0", "above_valence_band_eV": 0.48, "below_conduction_band_eV": 0.0, "kind": "shallow donor"}]}, "ground_state": {"method": "r²SCAN+rVV10", "program": "our DFT code", "energy_above_hull_meV_per_atom": 47, "magnetic_order": "none"}, "notes_on_the_results": {"notes": ["VASP then ran HSE06 on three of the defect's structures and on the perfect cell, with the atoms held. Those are the states that were stable in r²SCAN or might become so, and the hybrid hasn't tested any other charge. The valence-band top is the perfect cell's highest level, moved by r²SCAN's step from its k-point to the true top, and the gap of 0.5 eV is HSE06's by our DFT code. These values leave out spin–orbit coupling, which narrows the ground state's gap by 0.06 eV.", "As the Fermi level rises through the gap, the defect's charge goes from +1 to 0. (+1/0) is shallow: no deeper state of its electron was found, and a hydrogen-like model with a calculated band mass of 0.41 free-electron masses binds it by under 0.01 eV. No negative state was found to be stable in the gap (though the crossing (+1/−1) lies only 0.22 eV inside the conduction band).", "Counting from the valence-band top, the study from r²SCAN+rVV10's energies, in the same gap, has (+1/0) shallow, under 0.01 eV from the conduction-band bottom by a hydrogen-like model.", "At a charge of +1, it has 2 Se at 2.89 to 2.95 Å and 4 Te at 3.00 to 3.06 Å, where Ge had 1 Se at 2.61 Å and 4 Te at 2.84 to 3.15 Å, and lies 0.5 Å off the site.", "In HSE06 some of the charge is in a band at a charge of 0, so that state is left out.", "These further numbers aren't settled. A state at a charge of 0 isn't counted, since some of the charge is in a band. If it is counted, then by HSE06's own states, at +1, 0 and −1, (+1/0) lies 1.01 eV inside the conduction band. The energy of so spread an electron depends on the cell. At its one k-point, the perfect crystal's lowest empty level lies 0.66 eV above the conduction-band bottom, and the electron gains up to 0.10 eV by exchange with itself.", "The remaining notes are on the crystal's structure and ground state.", "In r²SCAN+rVV10, a gap as narrow as this crystal's is often half the real one, or less."]}, "run_times": {"this_property": ["Our DFT code, r²SCAN single point, 2 runs (8 atoms): 6 s (54 k-points) and 7 s (196 k-points) on 4 vCPUs (AMD EPYC).", "Our DFT code, r²SCAN single point with band energies, 4 runs (8 atoms, 108 k-points): from 9 s (bands at 28 k-points) to 20 s (bands at 101 k-points) on 4 vCPUs (AMD EPYC), summing to 49 s.", "Our DFT code, HSE06 single point with band energies (8 atoms, 80 k-points, bands at 3 k-points): 69 s on 16 vCPUs (AMD EPYC).", "Our DFT code, r²SCAN DFPT permittivity and Born charges with their ground state (8 atoms, 50 k-points): 2.4 min on 4 vCPUs (AMD EPYC).", "Our DFT code, r²SCAN DFPT Γ-point phonons with their ground state (8 atoms, 50 k-points): 22 s on 16 vCPUs (AMD EPYC).", "pydefect, finite-size charge corrections, 11 runs: 2 to 3 s each on 4 vCPUs, summing to 25 s.", "Its runs, timed or not, include those on the perfect crystal, and the semilocal search for the defect's structures."]}}